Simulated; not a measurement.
{"fragment": "CH3CH2I", "formula": "C2H5I", "covered_by": "(EtCp)*, 3 in the cell, or 1.9 a nm²", "abbreviations": {"EtCp": "ethylcyclopentadienyl, C7H9"}, "face": "Ir(111)", "about": "Part of a network of reactions for the thermal atomic layer deposition of Ir on itself. The slab was cut from the crystal at rev-vdW-DF2's lattice (a = 3.859 Å), and is 11.1 Å thick, with its lowest 67% of atoms held. In rev-vdW-DF2's tests of this slab with Cl, CO and an adatom, a finer k-mesh than the energies' moved an energy of adsorption by up to 0.02 eV (1.0%), a wider cell (where the site was the same) by 0.05 eV (2.3%), and more held layers by 0.06 eV (2.9%), where the percentages are of those energies' mean size.", "method": "Plane-wave PAW DFT in our DFT code. rev-vdW-DF2 made the structures and vibrations, from starts that learned potentials proposed, and r²SCAN+rVV10, optB88-vdW and RPBE are single points on those structures. optB88-vdW is close kin to rev-vdW-DF2, so their agreement shows little. RPBE has no dispersion, so it binds large fragments too weakly, to the slab and to each other. A star marks what is adsorbed. Energies are electronic, with no zero-point energy unless they say so. PET-MAD ran with D3 dispersion. The slab is Ir150, with its lowest 100 atoms held, in a cell of 1.61 nm² by 30 Å, with a dipole correction. Its k-mesh is 2×2 shifted for structures and 3×3 shifted for energies, which are extrapolated from a Gaussian smearing of 0.2 eV. Each energy had a search for lower electronic states. rev-vdW-DF2's also tested for a magnet, and the other methods have spin only where it found one. In a bond or a structure the slab's atoms are marked (s) and the layer's (l), and z is from the slab's highest atom under the layer alone. Atoms count as bonded within 1.22 times the sum of their covalent radii plus 0.1 Å, and hollows of different stacking aren't told apart. Wavenumbers are with the slab held still, so by the reduced mass the stretch of a bond to one of its atoms is too low, by up to about half where that atom is much the lighter. The layer is held still too, so the stretch of a heavy atom's bond to one of its light atoms can be several times too low. The layer's copies are spectators, and whatever the equation names is added to them. Every structure has that same count, which stay whole on the slab but are arranged anew, and its energy is taken against the layer alone, as its own search arranged it, which needn't be the lowest way. What is added can squeeze the spectators into the rest of a small cell, which can cost more than on a wide face at this coverage. Only a metal atom that is added, bare or in a complex, may bond to spectators, and not if one of its ligands is their like. Any other bond to one counts as another species, and so as another step. Whether such a layer would form, or last at a process's temperature, isn't tested here.", "the_layer_alone_in_rev-vdW-DF2": {"copies_by_their_bonds": {"C to 1 Ir (×5)": 3}}, "known_errors": ["Against 9 binding energies of H, O and small molecules on Ru, Rh and Ir, derived from measurements, the mean absolute error was 0.33 eV (29% of the mean size) in rev-vdW-DF2, 0.49 (43%) in r²SCAN+rVV10, 0.33 (29%) in optB88-vdW and 0.29 (25%) in RPBE. In rev-vdW-DF2, all of them were too strong. RPBE's error is mostly that of NH₃ and two alkanes, which it binds too weakly or not at all. In rev-vdW-DF2, 7 differences between them of over 0.2 eV (0.61 on average) were 25% off, and 100% had the right sign. So rev-vdW-DF2 missed our pass mark (0.2 eV and 25%, with differences under 50% off and 85% right in sign). Trends between faces are barely tested. No measured case had a halogen, a precursor or a large ligand, or was on Mo or a compound.", "That check is of clean faces. Among spectators only two values were checked, water's binding among O on Ru and CO's barrier to burning among O on Rh (with 0.44 of a layer, against the measured 0.5), and the mean absolute error was 0.18 eV (20% of the mean size) in rev-vdW-DF2, 0.33 (37%) in r²SCAN+rVV10, 0.18 (21%) in optB88-vdW and 0.27 (30%) in RPBE. These are too few for a pass.", "A lower arrangement may exist. A fragment that is no step's reactant has seldom had such a start.", "Of 161 random states and tops on covered faces, a search twice as long from another seed found one lower by over 0.1 eV for 29 (18%), by 1.12 eV at most, and only a higher one for 25. It found one for 1 of the 2 that had none.", "In 14 random cases with no spin in the narrower cells, VASP's r²SCAN+rVV10 gave the saddles' heights over their two ends within 0.008 eV of this program's on average (1.0% of their mean size), and 0.04 eV at worst."], "search": "The learned potential PET-MAD relaxed 73 starts, and then 32 changes to the lowest. Another learned potential relaxed the lowest again. DFT relaxed 4 of the proposed structures.", "reaction": "CH3CH2I(g) → CH3CH2I*", "its_energy_eV": {"covered": {"rev-vdW-DF2": -0.93, "r²SCAN+rVV10": -1.08, "optB88-vdW": -1.02, "RPBE": -0.07, "range": "1.01 eV, 130% of their mean size (0.15 eV without RPBE)", "signs": "agree"}, "clean": {"rev-vdW-DF2": -1.17, "r²SCAN+rVV10": -1.42, "optB88-vdW": -1.13, "RPBE": -0.15}}, "rise_from_the_clean_face_eV": {"rev-vdW-DF2": 0.24, "r²SCAN+rVV10": 0.34, "optB88-vdW": 0.11, "RPBE": 0.08, "range": "0.26 eV, 135% of their mean size (0.23 eV without RPBE)", "signs": "agree"}, "in_rev-vdW-DF2": {"bonded": "I to 1 Ir", "bonded_on_the_clean_face": "I to 3 Ir", "bonds_to_the_slab_Å": {"I8–Ir(s)": [2.68]}, "own_bonds_Å": {"C1–H2": 1.1, "C1–H3": 1.11, "C1–H4": 1.1, "C1–C5": 1.51, "C5–H6": 1.1, "C5–H7": 1.1, "C5–I8": 2.22}, "bader_charge_e": 0.18, "bader_charges_e": {"C1": 0.03, "H2": -0.0, "H3": 0.0, "H4": 0.03, "C5": -0.14, "H6": 0.06, "H7": 0.03, "I8": 0.18}, "work_function_eV": {"the_layer_alone": 3.85, "with_it": 3.65}, "wavenumbers_cm-1": "34 38 54 94 102 128 239 258 427 710 931 948 1033 1158 1204 1352 1394 1421 1426 2893 2918 2945 2999 3027", "to_the_nearest_spectators_Å": ["H6–H(l) 2.55", "I8–H(l) 3.58", "I8–H(l) 3.77"], "structure_Å": "C1 0.00 0.00 3.50; H2 0.71 -0.38 4.25; H3 -0.37 0.98 3.84; H4 0.54 0.17 2.55; C5 -1.18 -0.92 3.30; H6 -1.86 -0.58 2.50; H7 -1.73 -1.16 4.21; I8 -0.57 -2.90 2.51; Ir(s) -0.59 -2.62 -0.15; H(l) -3.98 0.83 2.37; H(l) 3.01 -2.98 2.62; H(l) -2.55 -6.11 2.37"}, "notes": ["Some of the clean face's values are from a cell of another width."], "run_times": ["a search for a fragment's layers with the learned potential PET-MAD (262 atoms): 4,219 s on 16 vCPUs (AMD EPYC).", "anneals by molecular dynamics, and relaxations with a learned potential, and not DFT (198 atoms): 129 s on one shared H100.", "relaxations with a learned potential, and not DFT, 2 runs (198 to 206 atoms): 2 to 3 s each on one shared H100.", "rev-vdW-DF2 relaxation of a slab in our DFT code, 8 runs (198 to 206 atoms): 288 to 798 s each on 16 vCPUs (AMD EPYC, Intel Xeon).", "a run of our DFT code that needed more memory, 2 runs (198 atoms): 354 to 375 s each on 16 vCPUs (AMD EPYC).", "rev-vdW-DF2 single point on a slab in our DFT code, with a search for lower electronic states, 3 runs (198 to 206 atoms): 757 to 1,034 s each on 32 vCPUs (AMD EPYC).", "a search for a fragment's poses with the learned potential PET-MAD (158 atoms): 838 s on 16 vCPUs (AMD EPYC).", "a search for a fragment's poses among spectators with the learned potential PET-MAD (206 atoms): 1,049 s on 16 vCPUs (AMD EPYC).", "r²SCAN+rVV10 single point on a slab in our DFT code, with a search for lower electronic states (198 atoms): 1,107 s on 16 vCPUs (AMD EPYC).", "optB88-vdW single point on a slab in our DFT code, with a search for lower electronic states (198 atoms): 340 s on 16 vCPUs (AMD EPYC).", "RPBE single point on a slab in our DFT code, with a search for lower electronic states (198 atoms): 311 s on 16 vCPUs (AMD EPYC).", "rev-vdW-DF2 single point on a slab in our DFT code, with a search for lower electronic states (198 atoms): 130 s on 16 vCPUs (AMD EPYC).", "rev-vdW-DF2 force constants of an adsorbate by finite differences in our DFT code, 2 runs (206 atoms): 1,295 to 3,527 s each on 16 vCPUs (AMD EPYC, Intel Xeon).", "r²SCAN+rVV10 single point on a slab in our DFT code, with a search for lower electronic states (206 atoms): 460 s on 32 vCPUs (AMD EPYC).", "optB88-vdW single point on a slab in our DFT code, with a search for lower electronic states (206 atoms): 131 s on 32 vCPUs (AMD EPYC).", "RPBE single point on a slab in our DFT code, with a search for lower electronic states (206 atoms): 130 s on 32 vCPUs (AMD EPYC)."]}